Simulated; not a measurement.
{"formula": "YCoCuSi2", "space_group": "I-4m2", "property": "plasma frequency and Fermi velocity", "method": {"name": "r²SCAN", "program": "The DFT code and BoltzTraP2 26.3.1", "known_error": "In our tests on 28 metals, its plasma frequencies missed the measured ones by 13% in the median and were mostly too high, most of all in the magnets Fe and FeSn, at 1.7 and 2.6 times the measured."}, "notes": ["BoltzTraP2 interpolated the bands from 264 irreducible k-points. The sums over the Fermi surface are at 300 K, without spin–orbit coupling. The plasma frequency is Drude's, unscreened. All electrons are taken to have one mean free path λ, which isn't calculated. Correlations that make electrons heavier are left out.", "These are the figures of the magnetic order that is given, and can change much with that order.", "The remaining notes are on the crystal's structure and ground state.", "r²SCAN puts the magnetic metals Cr, Fe and Co too low in energy beside many of their compounds, so one that has been made can seem unstable, most of all where that element is among its competing phases.", "r²SCAN can give a metal moments that are too large, or that the real one lacks, and can choose the wrong order."], "values": {"plasma_frequency_eV": 4.55, "rms_fermi_velocity_1e5_m_per_s": 6.22, "resistivity_times_mean_free_path_1e-16_ohm_m2": 16.4, "lowest_plasma_frequency_eV": 4.27, "highest_plasma_frequency_eV": 5.06, "resistivity_times_mean_free_path_along_best_axis_1e-16_ohm_m2": 13.3, "resistivity_times_mean_free_path_along_worst_axis_1e-16_ohm_m2": 18.5, "spin_polarisation_of_current_percent": 52}, "structure": {"cell": {"a": 3.926, "c": 9.879}, "sites": [["Y", "2a", 0, 0, 0], ["Co", "2c", 0, 0.5, 0.25], ["Cu", "2d", 0, 0.5, 0.75], ["Si", "4e", 0, 0, 0.3787]], "relaxed_in": "r²SCAN", "starting_structure": "a calculated one from the Alexandria database"}, "ground_state": {"method": "r²SCAN", "program": "dft", "energy_above_hull_meV_per_atom": 44, "magnetic_order": "ferromagnetic"}, "notes_on_the_results": {"notes": ["The plasma frequency is 4.27 eV in the ab plane and 5.06 along c, with a root mean square of 4.55.", "The resistivity times λ is 18.5 × 10⁻¹⁶ Ω m² in the ab plane and 13.3 along c, with a harmonic mean of 16.4.", "The mean plasma frequency is 3.97 eV for the majority spin and 2.23 eV for the minority spin, which add in squares. In these sums the two spins have 0.14 and 0.17 states per eV and atom, with root-mean-square velocities of 7.99 and 4.16 × 10⁵ m/s. With one relaxation time, the current's spin polarisation is 52%, in favour of the majority spin."]}, "run_times": {"this_property": ["r²SCAN single point with band energies, 3 runs (5 atoms, 2,304 k-points, spin-polarised): from 19 s (bands at 100 k-points) to 25 s (bands at 264 k-points) on 16 vCPUs (Intel Xeon), summing to 67 s.", "BoltzTraP2, band interpolation and Boltzmann transport, 2 runs (5 atoms, 6 bands): 12 s (100 irreducible k-points) and 13 s (264 irreducible k-points) on 4 vCPUs (Intel Xeon).", "Together these used 20 vCPU-minutes."]}}